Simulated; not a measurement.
{"formula": "VCrC", "space_group": "P2_12_12", "property": "Bader charges", "method": {"name": "r²SCAN, with Bader's analysis of the density", "program": "our DFT code", "known_error": "In our tests on over 100 crystals, our DFT code's and VASP's mean charges of an element differed by 0.01 e in the median, and by about 0.3 e at most, in perchlorates, where our DFT code's match a calculation with all the electrons."}, "notes": ["Sites are numbered by element in the order of the structure's list, and are given only where an element's atoms differ by 0.05 e or more.", "A Bader charge is not an oxidation state: in a salt it's usually smaller, and in an alloy it also counts how the atoms share the space.", "Our own script averages the atoms' charges, and gives any maximum of the density on a bond between two like atoms of a non-metal or metalloid to those atoms.", "Electrons between the atoms, as in an electride, count as an atom's unless the density has a maximum there.", "The remaining notes are on the crystal's structure and ground state.", "r²SCAN puts the magnetic metals Cr, Fe and Co too low in energy beside many of their compounds, so one that has been made can seem unstable, most of all where that element is among its competing phases."], "caution": "The crystal's structure or ground state is in some doubt; see the notes after the results.", "values": {"mean_charges_e": {"V": 1.09, "Cr": 0.71, "C": -1.8}, "charges_of_unlike_sites_e": {"C1": -1.84, "C2": -1.77}, "mean_basin_volumes_Å3": {"V": 9.8, "Cr": 10.5, "C": 10.3}}, "structure": {"cell": {"a": 4.405, "b": 4.938, "c": 5.65}, "sites": [["V", "4c", 0.2324, 0.1768, 0.1405], ["Cr", "4c", 0.2437, 0.6739, 0.3669], ["C", "2a", 0, 0, 0.8712], ["C", "2b", 0, 0.5, 0.6179]], "relaxed_in": "r²SCAN", "starting_structure": "a calculated one from the Materials Project"}, "ground_state": {"method": "r²SCAN", "program": "our DFT code", "energy_above_hull_meV_per_atom": 128, "magnetic_order": "antiferromagnetic", "kind_of_order_is_decided_in_this_method": false}, "notes_on_the_results": {"notes": ["The remaining notes are on the crystal's structure and ground state.", "The magnetic order is undecided, since the lowest states are too close to rank with confidence. DFT often gives a metal weak moments that the real one lacks, so this one's may not be real."]}, "run_times": {"this_property": ["Our DFT code, r²SCAN single point with Bader charges (24 atoms, 432 k-points, spin-polarised): 4.3 min on 16 vCPUs (AMD EPYC)."]}}